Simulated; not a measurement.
{"material": "amorphous Ta₀.₆La₀.₄O₂.₁ on GaN", "family": "amorphous insulators on GaN and silicon carbide", "design": {"channel": "GaN", "host": "Ta", "guest": "La", "share": 0.4, "nitrogen": 0}, "what": "one cell of amorphous Ta₀.₆La₀.₄O₂.₁", "formula": "La12Ta18O63", "method": "Quenched from the melt with the learned potential PET-MAD, which also gave the vibrations, and relaxed with its cell in r²SCAN (our DFT code). The gap with vibrations is from one snapshot, so its difference from the gap at rest is noisy. A gap is at Γ. It passes over one filled level for every 20 anions, and up to as many empty ones that are spread over fewer than ten atoms. The optical permittivity is from r²SCAN in VASP.", "check_against_measurements": {"summary": "Barriers for holes were compared with 18 photoemission values from three groups, mostly of simple oxides on GaN. A change of insulator within one group's values was 0.63 eV off, against 1.03 eV for predicting no change, but among the metal oxides alone it was hardly better than predicting no change. Barriers for electrons failed the same check (1.6 eV off, no better than no change), and oxynitrides, the interface's own dipole and the other properties are unchecked.", "properties": {"barrier for holes": {"bar": "missed, with an error in a change of 0.63 eV, where 0.5 was allowed and predicting no change gives 1.03", "least_change_taken_as_resolved": "0.65 eV"}}, "failed": {"barrier for electrons": "an error in a change of 1.63 eV, against a bar of 0.50 and 1.60 for predicting no change"}}, "known_limit": "Against 12 measured cases on GaN and SiC, ten of this method's conduction edges were within about 0.8 eV, as often high as low. MgO's was about 3 eV too low, and that of an oxide of Al and Ti 1.5 eV too high. So a change in the barrier for electrons between insulators was no better than predicting none.", "caveats": ["By our own rule, a cell is partly crystallised if its cations' strongest Bragg peak is over half a perfect crystal's. Glassy ones have 0.15 to 0.4 of it, and some lie between.", "The hybrid's gaps of these glasses can miss those of real films by about 2 eV either way. Silica's is 9.9 eV against a measured 8.9 (Afanas'ev and Stesmans, 2000), and MgO's barriers on GaN are 2.3 eV for holes and 0.1 for electrons, against a measured 1.2 and 2.8 (Supardan and colleagues, 2019)."], "quench_ps": 13.8, "partly_crystallised": false, "density_g_cm3": 6.772, "optical_permittivity_zz": 3.722, "gap_ev": {"r2scan": 4.334, "hse06": 5.411, "dielectric_dependent_pbe0": 6.352, "dielectric_dependent_pbe0_with_vibrations": 5.93}, "cations": {"La": {"anions_around": 7.5, "median_bond_angstrom": 2.519}, "Ta": {"anions_around": 5.389, "median_bond_angstrom": 1.954}}, "largest_force_left_ev_angstrom": 0.024, "structure_from_learned_potential": {"lattice_angstrom": [[11.33, 0.0, 0.0], [0.0, 11.33, 0.0], [0.0, 0.0, 11.33]], "sites_fractional": [["O", 0.4218, 0.2285, 0.779], ["O", 0.9491, 0.7832, 0.2658], ["O", 0.9819, 0.1272, 0.2395], ["Ta", 0.0395, 0.1152, 0.3892], ["Ta", 0.6533, 0.503, 0.5409], ["Ta", 0.3278, 0.4976, 0.9941], ["O", 0.2897, 0.2887, 0.5851], ["O", 0.3528, 0.6662, 0.0266], ["La", 0.555, 0.74, 0.016], ["O", 0.6877, 0.8575, 0.887], ["O", 0.2357, 0.5274, 0.1498], ["Ta", 0.0842, 0.1149, 0.9062], ["La", 0.4292, 0.163, 0.9928], ["La", 0.7954, 0.3255, 0.2074], ["O", 0.2524, 0.057, 0.6265], ["O", 0.9619, 0.2156, 0.5133], ["O", 0.2719, 0.8254, 0.5733], ["Ta", 0.316, 0.674, 0.2035], ["O", 0.9732, 0.3858, 0.3225], ["O", 0.1488, 0.9947, 0.4096], ["La", 0.8989, 0.6222, 0.0217], ["O", 0.1607, 0.231, 0.3743], ["O", 0.6522, 0.4194, 0.3718], ["O", 0.0557, 0.0262, 0.7558], ["O", 0.6337, 0.2311, 0.8629], ["O", 0.5998, 0.3707, 0.6472], ["O", 0.6145, 0.9873, 0.2137], ["La", 0.12, 0.7829, 0.3964], ["O", 0.5644, 0.0309, 0.7363], ["O", 0.122, 0.231, 0.0211], ["O", 0.7131, 0.6135, 0.9706], ["O", 0.9588, 0.6465, 0.45], ["O", 0.2851, 0.638, 0.3669], ["O", 0.3804, 0.1158, 0.1988], ["O", 0.5025, 0.169, 0.5429], ["Ta", 0.9699, 0.3823, 0.4854], ["La", 0.5569, 0.7877, 0.4118], ["La", 0.8196, 0.964, 0.223], ["O", 0.4821, 0.7811, 0.8242], ["O", 0.8308, 0.5542, 0.2126], ["O", 0.0151, 0.4353, 0.0546], ["Ta", 0.5762, 0.2007, 0.6797], ["O", 0.6633, 0.9694, 0.4628], ["Ta", 0.8597, 0.901, 0.9103], ["Ta", 0.8408, 0.6719, 0.3271], ["O", 0.9076, 0.0009, 0.4391], ["O", 0.2508, 0.0935, 0.8775], ["O", 0.9489, 0.4967, 0.8319], ["O", 0.9962, 0.9964, 0.9817], ["O", 0.8071, 0.0504, 0.8471], ["O", 0.4717, 0.5005, 0.916], ["Ta", 0.5164, 0.4122, 0.2724], ["La", 0.306, 0.4839, 0.5144], ["O", 0.8305, 0.4436, 0.5459], ["O", 0.7562, 0.1751, 0.3543], ["O", 0.9472, 0.2342, 0.8811], ["O", 0.7347, 0.1674, 0.6306], ["O", 0.7757, 0.1364, 0.0834], ["O", 0.2307, 0.8301, 0.792], ["O", 0.3347, 0.6013, 0.6868], ["O", 0.9278, 0.7712, 0.8401], ["La", 0.6568, 0.4595, 0.8528], ["O", 0.8346, 0.8362, 0.0574], ["O", 0.4558, 0.9601, 0.0298], ["La", 0.1613, 0.3359, 0.1934], ["O", 0.7494, 0.842, 0.6566], ["O", 0.5032, 0.8081, 0.6137], ["O", 0.7194, 0.7809, 0.2838], ["O", 0.0378, 0.8279, 0.6016], ["O", 0.4164, 0.9442, 0.3665], ["O", 0.0978, 0.4573, 0.5479], ["Ta", 0.0466, 0.3882, 0.9008], ["O", 0.5064, 0.5601, 0.4942], ["Ta", 0.7691, 0.0847, 0.4871], ["O", 0.729, 0.644, 0.4655], ["Ta", 0.7837, 0.1961, 0.9343], ["O", 0.1351, 0.2689, 0.7848], ["O", 0.1979, 0.4717, 0.8928], ["O", 0.2045, 0.7878, 0.2032], ["O", 0.4782, 0.5544, 0.2019], ["Ta", 0.3613, 0.7562, 0.7025], ["Ta", 0.6119, 0.8751, 0.7354], ["Ta", 0.2699, 0.1979, 0.7165], ["La", 0.3419, 0.1274, 0.4185], ["O", 0.3815, 0.3522, 0.3461], ["La", 0.8808, 0.6782, 0.6441], ["O", 0.6907, 0.5828, 0.6847], ["O", 0.3414, 0.345, 0.0605], ["O", 0.786, 0.3576, 0.9918], ["O", 0.5812, 0.3173, 0.1593], ["Ta", 0.1524, 0.9164, 0.6736], ["O", 0.4556, 0.7838, 0.2068], ["Ta", 0.4578, 0.9651, 0.1996]]}, "structure_after_r2scan": {"lattice_angstrom": [[11.426, -0.027, -0.02], [-0.027, 11.026, 0.137], [-0.02, 0.137, 11.548]], "sites_fractional": [["O", 0.4261, 0.2151, 0.7588], ["O", 0.9195, 0.8153, 0.31], ["O", 0.9712, 0.1321, 0.2765], ["Ta", 0.0331, 0.1223, 0.4245], ["Ta", 0.6696, 0.5076, 0.5499], ["Ta", 0.3079, 0.479, 0.9948], ["O", 0.2781, 0.2786, 0.582], ["O", 0.3654, 0.641, 0.0336], ["La", 0.5489, 0.7593, 0.0376], ["O", 0.6779, 0.8603, 0.9011], ["O", 0.2541, 0.492, 0.159], ["Ta", 0.0895, 0.1111, 0.8927], ["La", 0.4195, 0.1803, 0.9754], ["La", 0.7922, 0.3359, 0.2192], ["O", 0.3144, 0.0374, 0.6153], ["O", 0.9947, 0.2612, 0.5142], ["O", 0.2818, 0.7971, 0.5551], ["Ta", 0.3071, 0.6571, 0.2043], ["O", 0.9818, 0.394, 0.3139], ["O", 0.1294, 0.9798, 0.465], ["La", 0.875, 0.5949, 0.0098], ["O", 0.1737, 0.2049, 0.3665], ["O", 0.687, 0.4351, 0.3844], ["O", 0.116, 0.0626, 0.7026], ["O", 0.641, 0.2427, 0.8575], ["O", 0.6006, 0.3744, 0.6458], ["O", 0.6023, 0.9969, 0.1943], ["La", 0.1119, 0.7527, 0.3985], ["O", 0.5692, 0.0264, 0.7424], ["O", 0.0944, 0.1348, 0.0464], ["O", 0.6793, 0.614, 0.9805], ["O", 0.9503, 0.6131, 0.426], ["O", 0.2909, 0.6311, 0.3679], ["O", 0.3717, 0.1378, 0.1948], ["O", 0.5548, 0.155, 0.532], ["Ta", 0.9792, 0.4318, 0.4707], ["La", 0.5336, 0.7812, 0.4033], ["La", 0.8013, 0.9811, 0.2321], ["O", 0.4858, 0.7672, 0.8265], ["O", 0.8326, 0.5672, 0.2089], ["O", 0.0229, 0.4191, 0.0279], ["Ta", 0.5904, 0.1978, 0.6858], ["O", 0.6724, 0.9436, 0.4418], ["Ta", 0.8519, 0.8937, 0.9081], ["Ta", 0.8178, 0.6826, 0.325], ["O", 0.8895, 0.0397, 0.4817], ["O", 0.2576, 0.0948, 0.8748], ["O", 0.9535, 0.5043, 0.8012], ["O", 0.0099, 0.9622, 0.8903], ["O", 0.801, 0.0588, 0.8724], ["O", 0.4488, 0.4207, 0.9387], ["Ta", 0.534, 0.4455, 0.3091], ["La", 0.3184, 0.481, 0.5259], ["O", 0.8377, 0.4588, 0.561], ["O", 0.7377, 0.1754, 0.3517], ["O", 0.9555, 0.2387, 0.8788], ["O", 0.7462, 0.1637, 0.6446], ["O", 0.788, 0.1652, 0.0883], ["O", 0.2435, 0.8376, 0.7659], ["O", 0.3613, 0.5877, 0.6956], ["O", 0.896, 0.7397, 0.8544], ["La", 0.624, 0.4711, 0.855], ["O", 0.8517, 0.858, 0.0624], ["O", 0.4398, 0.974, 0.0276], ["La", 0.1376, 0.2861, 0.1836], ["O", 0.7627, 0.8545, 0.6856], ["O", 0.5127, 0.8083, 0.6151], ["O", 0.6889, 0.769, 0.2588], ["O", 0.0456, 0.8054, 0.607], ["O", 0.4203, 0.9579, 0.3614], ["O", 0.115, 0.4951, 0.5316], ["Ta", 0.056, 0.4008, 0.8717], ["O", 0.521, 0.552, 0.4784], ["Ta", 0.73, 0.0887, 0.4896], ["O", 0.7304, 0.6658, 0.4716], ["Ta", 0.7921, 0.2154, 0.9355], ["O", 0.1486, 0.2741, 0.7939], ["O", 0.1938, 0.506, 0.8787], ["O", 0.1695, 0.7405, 0.202], ["O", 0.4883, 0.5908, 0.2386], ["Ta", 0.3714, 0.7512, 0.6992], ["Ta", 0.6143, 0.867, 0.7451], ["Ta", 0.2709, 0.1705, 0.7069], ["La", 0.3621, 0.1436, 0.424], ["O", 0.4099, 0.3576, 0.3742], ["La", 0.8861, 0.6793, 0.658], ["O", 0.6856, 0.5953, 0.6886], ["O", 0.2669, 0.3117, 0.0237], ["O", 0.7866, 0.3877, 0.9741], ["O", 0.5887, 0.3584, 0.1872], ["Ta", 0.169, 0.9146, 0.6321], ["O", 0.4115, 0.8036, 0.2008], ["Ta", 0.4431, 0.9843, 0.193]]}, "run_times": ["r²SCAN and HSE06 on the channel's crystal in our DFT code (4 atoms): 11 s on 16 vCPUs (Intel Xeon).", "melt, quench and vibrations of the glass with PET-MAD, 6 runs (93 atoms): 1,301 to 1,402 s each on 4 vCPUs (AMD EPYC).", "r²SCAN relaxation of the glass in our DFT code, 6 runs (93 atoms): 274 to 782 s each on 16 vCPUs (AMD EPYC, Intel Xeon).", "levels of the glass in our DFT code, once with HSE06 and twice with dielectric-dependent PBE0, 6 runs (93 atoms): 253 to 1,895 s each on 16 vCPUs (AMD EPYC, Intel Xeon).", "melt and quench of the insulator on the channel with PET-MAD, 10 runs (276 atoms): 1,216 to 1,823 s each on 16 vCPUs (AMD EPYC).", "r²SCAN relaxation of the stack in our DFT code, 10 runs (366 atoms): 496 to 936 s each on 16 vCPUs (Intel Xeon)."]}